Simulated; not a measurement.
{"formula": "Sr2AlIrO6", "space_group": "Fm-3m", "property": "orbital make-up of the electronic states", "method": {"name": "r²SCAN, with Löwdin's projections of the states", "program": "our DFT code", "known_error": "In our tests on 61 crystals, our DFT code and VASP agreed within 0.05 eV on a centre and 1 point on a share nine times in ten, but another choice of orbitals often changes a share by 10 to 60% of itself, and typically moves a centre by 0.1 eV, or by 0.3 for an early metal's d and 0.7 for a metal's p."}, "notes": ["Our DFT code projects the states on free atoms' orbitals, made orthogonal by Löwdin's method, and our own script averages over energy, so counts and shares are approximate.", "A shell's centre is the mean energy of the middle 80% of its filled states, over all its element's atoms, and its marks are the means around their 10% and 90% points. Its count includes its share of the bonds, so a formally empty shell has one too.", "What a shell has below the lowest energy that is counted, as in the 2s bands of N, O and F, is left out, so its count can be short.", "Energies are from the Fermi level, and states are counted down to −12 eV. A shell may have gaps between its marks, so its centre is a mean and needn't be a level. Weight in a distant band can pull a mark far out, and the centre too.", "Densities of states are of both spins, and are converged to about 5%, except beside narrow peaks and in dips. Those at the Fermi level are averaged over about 0.1 eV, so beside a steep edge they take in its tail.", "The rest of the states lies in shells that aren't named, such as most elements' outer s, or in no orbital, as between the atoms. Most metals' empty p shells aren't projected on, so their neighbours' counts and shares take in part of that weight.", "The empty d shell of Sr is projected on for the shares, and not for the counts.", "The d shell of Sr is wide enough to take in part of the neighbours' states, so its weight at the Fermi level can be too high.", "These states are calculated without spin–orbit coupling, which would split Ir 5d.", "The remaining notes are on the crystal's structure and ground state.", "Without a U, r²SCAN can turn an insulating oxide or halide with moments into a metal.", "The magnetic orders were compared without spin–orbit coupling, which is strong on Ir, and can change which is lowest.", "r²SCAN can give a metal moments that are too large, or that the real one lacks, and can choose the wrong order."], "caution": "The crystal's structure or ground state is in some doubt; see the notes after the results.", "values": {"filled_shells": {"Al 3p": {"electrons_per_atom": 0.6, "centre_eV": -5.83, "lower_mark_eV": -7.5, "upper_mark_eV": -2.6}, "Ir 5d": {"electrons_per_atom": 6.4, "centre_eV": -4.73, "lower_mark_eV": -7.4, "upper_mark_eV": -0.4}, "O 2p": {"electrons_per_atom": 5.1, "centre_eV": -3.85, "lower_mark_eV": -7.0, "upper_mark_eV": -1.6}}, "states_at_the_fermi_level_per_eV_per_atom": 0.28, "mean_states_per_eV_per_atom_in_ranges_from_the_fermi_level": {"−1.5 to 0 eV": 0.29, "−0.3 to 0 eV": 0.32, "0 to 0.3 eV": 0.29, "0 to 1.5 eV": 0.13}, "shares_at_the_fermi_level_percent": {"Ir 5d": 51, "O 2p": 43, "Sr 4d": 3, "the rest": 2}, "states_at_the_fermi_level_per_eV_per_atom_of_its_element": {"Sr 4d": 0.044, "Al 3p": 0.014, "Ir 5d": 1.41, "O 2p": 0.2}}, "structure": {"cell": {"a": 7.707}, "sites": [["Sr", "8c", 0.25, 0.25, 0.25], ["Al", "4a", 0, 0, 0], ["Ir", "4b", 0.5, 0.5, 0.5], ["O", "24e", 0.2456, 0, 0]], "relaxed_in": "r²SCAN", "starting_structure": "a calculated one from the Alexandria database"}, "ground_state": {"method": "r²SCAN", "program": "our DFT code", "energy_above_hull_meV_per_atom": 0, "magnetic_order": "antiferromagnetic"}, "notes_on_the_results": {"notes": ["Within 1.5 eV of the Fermi level the density of states, per eV and atom and averaged over about 0.1 eV, is highest (0.51) at +0.40 eV. It stays above half of that from −0.28 to +0.53 eV. Within 1.5 eV of the Fermi level it is lowest (0.000) at +1.40 eV.", "The remaining notes are on the crystal's structure and ground state.", "The Ir ions lie on a symmetry axis and, by a rough count from the net moment, may have their d level partly filled. Uniform strains that split it led to no clearly lower state, but no run started from a Jahn–Teller distortion that alternates from ion to ion. So r²SCAN could have missed a gap that needs such a distortion, or an order of the orbitals or charges.", "By the formula's charges, its Ir has four 5d electrons, and in an octahedron spin–orbit coupling usually leaves such an ion with no moment (J = 0). So the real crystal may well have no moments on Ir, and no order of them. In our tests K₂OsBr₆ and Ba₂YIrO₆ kept their moments even with the coupling, though both are really non-magnetic (Warzanowski et al., doi:10.1103/PhysRevB.108.125120, 2023; and Hammerath et al., arXiv:1707.06027, 2017)."]}, "run_times": {"this_property": ["Our DFT code, r²SCAN single point with density of states, 2 runs (20 atoms, 8×8×8 k-mesh, 14×14×14 k-mesh for the density of states, spin-polarised): 55 to 62 s each on 16 vCPUs (AMD EPYC).", "Of these, the runs added for the analysis of the shells (methods run: r²SCAN) used 17 vCPU-minutes.", "Of these, the runs added for the analysis of the Fermi level (methods run: r²SCAN) used 15 vCPU-minutes.", "A calculation may also rest on runs that weren't added for it."]}}